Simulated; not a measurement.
{"formula": "BaZnCl4", "space_group": "Pnna", "property": "relaxed structure and formation energy", "method": {"name": "r²SCAN+rVV10", "program": "dft"}, "notes": ["A learned potential took the relaxation's first steps, and DFT finished it. No distortion of lower symmetry was looked for, except any that an order of spins or orbitals brings, so the crystal may be unstable against one.", "The hull is built from a list of measured and predicted phases of these elements, in the same method. Most of those were relaxed by a learned potential and then loosely by DFT, which in a few left the potential's cell as it was.", "A label such as Cl1 counts that element's sites, in the structure's order.", "The formation energy is relative to bcc Ba, hcp Zn and Cl₂ molecules.", "The gap of a halide in r²SCAN+rVV10 is typically 25 to 35% too narrow, by our tests."], "structure": {"cell": {"a": 7.237, "b": 9.762, "c": 9.485}, "sites": [["Ba", "4d", 0.1796, 0.25, 0.25], ["Zn", "4c", 0.25, 0, 0.6786], ["Cl", "8e", 0.0033, 0.5397, 0.314], ["Cl", "8e", 0.163, 0.685, 0.9486]], "relaxed_in": "r²SCAN+rVV10", "before_relaxation": {"source": "a calculated one from the Materials Project", "space_group": "Pnna", "cell": {"a": 7.274, "b": 9.976, "c": 9.629}, "sites": [["Ba", "4d", 0.1813, 0.25, 0.25], ["Zn", "4c", 0.25, 0, 0.6752], ["Cl", "8e", 0.0038, 0.5366, 0.3092], ["Cl", "8e", 0.1653, 0.6836, 0.9482]]}}, "values": {"formation_energy_eV_per_atom": -2.231, "energy_above_hull_meV_per_atom": 0, "cohesive_energy_eV_per_atom": 3.76, "band_gap_eV": 5.36, "gap_is_direct": true, "least_direct_gap_eV": 5.36, "density_g_per_cm3": 3.41, "volume_Å3_per_atom": 27.92, "magnetic_order": "none", "dimensions_of_bonding": 3, "is_polar": false, "nearest_neighbours_Å": {"Zn–Cl": 2.26, "Ba–Cl": 3.14}, "neighbours": {"Ba": "8 Cl (4 at 3.14, 2 at 3.16 and 2 at 3.18 Å) [BaCl₈ triangular dodecahedron]", "Zn": "4 Cl (2 at 2.26 and 2 at 2.27 Å) [ZnCl₄ tetrahedron, angles 102 to 115°]", "Cl1": "1 Zn at 2.27 Å and 2 Ba at 3.14 and 3.16 Å", "Cl2": "1 Zn at 2.26 Å and 2 Ba at 3.14 and 3.18 Å"}, "lowest_mixture_of_other_formulas": [{"formula": "BaCl2", "space_group": "Pnma", "share_of_atoms": 0.5, "formation_energy_eV_per_atom": -3.03, "structure_is_from": "the Materials Project"}, {"formula": "ZnCl2", "space_group": "P4_2/nmc", "share_of_atoms": 0.5, "formation_energy_eV_per_atom": -1.424, "structure_is_from": "the Materials Project"}], "energy_above_that_mixture_meV_per_atom": -4}, "measured": ["Measured on BaZnCl4 (Pbcn): volume 28.37 Å³/atom (diffraction)."], "notes_on_the_results": {"notes": ["Through its 8 Cl, Ba shares edges with 2 Ba and 2 Zn, and corners with 4 Ba and 4 Zn. Through its 4 Cl, Zn shares edges with 2 Ba, and corners with 4 Ba.", "Another structure of this formula, a measured one (COD 1536520) in space group Pbcn, lies 2 meV per atom above the crystal, which counts as a tie, and has nearly the same volume.", "The relaxed crystal is itself among the listed phases, one from the Materials Project, and the Materials Project or the COD lists a sample in its space group.", "No moments survive from a start with parallel spins.", "The band gap is direct, at Γ."], "on_the_method": {"known_error": "On compounds with a large volume per atom in our tests, it missed measured formation enthalpies by 0.06 eV per atom and volumes by 1.7% on average. Its competing phases and elements may have used any of our builds. Put on one zero, their energies agreed within 0.13 meV per atom in nine of ten, but about one magnetic run in fifty ended in another state."}}, "run_times": {"relaxation_and_ground_state": ["r²SCAN+rVV10 single point, 2 runs (24 atoms): 41 s (16 k-points, spin-polarised) and 51 s (72 k-points) on 4 vCPUs (Intel Xeon).", "r²SCAN+rVV10 relaxation (24 atoms, 16 k-points, 5 steps): 28 s on 4 vCPUs (Intel Xeon 6975P-C).", "r²SCAN+rVV10 single point with band energies (24 atoms, 16 k-points, bands at 47 k-points): 18 s on 16 vCPUs (AMD EPYC).", "r²SCAN+rVV10 single point with band energies (24 atoms, 16 k-points, bands at 4 k-points): 26 s on 4 vCPUs (AMD EPYC).", "Together these used 15 vCPU-minutes."]}}